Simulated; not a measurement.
{"formula": "C30H38N6O4", "space_group": "P-1", "property": "relaxed structure and formation energy", "method": {"name": "r²SCAN+rVV10", "program": "dft", "known_error": "On molecular and organic crystals with hydrogen in our tests, none with a Hubbard U, it put 14 formation energies 0.1 eV per atom below their measured enthalpies, and made volumes 5% too small, on average. Its competing phases and elements may have used any of our builds. Put on one zero, their energies agreed within 0.13 meV per atom in nine of ten, but about one magnetic run in fifty ended in another state."}, "notes": ["The hull is built from a list of measured and predicted phases of these elements, in the same method. Most of those were relaxed by a learned potential and then loosely by DFT, which in a few left the potential's cell as it was.", "The formation energy leaves out zero-point energy, which matters with so much hydrogen.", "The cohesive energy is relative to free atoms, and not to free molecules.", "An organic compound can lie far above the hull and still keep, since its bonds change only over high barriers.", "The groups are judged by their atoms' distances, and leave out bonds to metals.", "A label such as C1 counts that element's sites, in the structure's order.", "The formation energy is relative to graphite, H₂ molecules, O₂ molecules and N₂ molecules.", "Our list of phases has no other structure of this formula, so none was compared.", "In a crystal of molecules, the gap in r²SCAN+rVV10 was typically 35 to 45% narrower than by G₀W₀ in our tests."], "values": {"formation_energy_eV_per_atom": -0.181, "energy_above_hull_meV_per_atom": 148, "cohesive_energy_eV_per_atom": 4.8, "band_gap_eV": 3.01, "gap_is_direct": false, "least_direct_gap_eV": 3.08, "density_g_per_cm3": 1.37, "volume_Å3_per_atom": 8.52, "magnetic_order": "none", "covalent_groups_of_non_metals_per_formula_unit": {"C12H22O4": 1, "C18H16N6": 1}, "dimensions_of_bonding": 0, "is_polar": false, "nearest_neighbours_Å": {"H–O": 1.03, "C–H": 1.08, "C–O": 1.22, "C–N": 1.33}, "neighbours": {"C1, C4, C5, C11 and C14": "2 H at 1.09 to 1.10 Å (105 to 106° apart) and 2 C at 1.51 to 1.52 Å (C–C–C 112 to 114°)", "C2": "2 H at 1.09 Å (108° apart), 1 N at 1.45 Å and 1 C at 1.50 Å (N–C–C 114°)", "C3": "2 N at 1.33 and 1.37 Å and 1 C at 1.44 Å", "C6": "1 N at 1.34 Å and 2 C at 1.39 and 1.50 Å", "C7, C8 and C10": "1 H at 1.08 to 1.09 Å, 1 C at 1.37 to 1.38 Å and 1 N at 1.34 to 1.37 Å (C–C–N 106 to 123°)", "C9, C13 and C15": "1 H at 1.08 to 1.09 Å and 2 C at 1.38 to 1.39 Å (C–C–C 118 to 119°)", "C12": "2 O at 1.22 and 1.32 Å (124° apart) and 1 C at 1.51 Å", "H1, H2, H3, H5, H6, H7, H8, H9, H10, H11, H12, H13, H14, H15, H16, H17, H18 and H19": "1 C at 1.08 to 1.10 Å", "H4": "1 O at 1.03 Å, facing 1 N at 1.64 Å (O–H···N 163°)", "O1": "1 H at 1.03 Å and 1 C at 1.32 Å", "O2": "1 C at 1.22 Å", "N1": "3 C (2 at 1.37 and 1 at 1.45 Å)", "N2 and N3": "2 C at 1.33 to 1.36 Å (106 to 119° apart)"}, "lowest_mixture_of_other_formulas": [{"formula": "NH3·H2O", "space_group": "Pbca", "share_of_atoms": 0.359, "formation_energy_eV_per_atom": -0.675}, {"formula": "C", "share_of_atoms": 0.346}, {"formula": "CH4", "space_group": "I-43m", "share_of_atoms": 0.192, "formation_energy_eV_per_atom": -0.258, "structure_is_from": "the Materials Project"}, {"formula": "NH3", "space_group": "P2_13", "share_of_atoms": 0.103, "formation_energy_eV_per_atom": -0.365, "structure_is_from": "the Materials Project"}], "energy_above_that_mixture_meV_per_atom": 148}, "structure": {"cell": {"a": 5.171, "b": 7.615, "c": 18.073, "alpha": 84.64, "beta": 80.13, "gamma": 71.51}, "sites": [["C", "2i", 0.0369, 0.2159, 0.0579], ["C", "2i", 0.0456, 1.0168, 0.346], ["C", "2i", 0.0671, 0.0663, 0.4824], ["C", "2i", 0.1782, 0.1746, 0.1276], ["C", "2i", 0.2312, 0.6247, 0.9332], ["C", "2i", 0.2485, 0.8321, 0.3241], ["C", "2i", 0.2537, 0.2279, 0.3939], ["C", "2i", 0.2784, 0.2721, 0.4636], ["C", "2i", 0.3401, 0.4205, 0.6669], ["C", "2i", 0.3654, 0.5923, 0.2438], ["C", "2i", 0.3663, 0.5801, 0.004], ["C", "2i", 0.3819, 0.0095, 0.8212], ["C", "2i", 0.3985, 0.501, 0.7253], ["C", "2i", 0.4448, 1.0152, 0.1173], ["C", "2i", 0.4812, 0.7484, 0.3581], ["H", "2i", -0.0421, 0.8873, 0.7029], ["H", "2i", 0.0037, 0.9093, 0.9558], ["H", "2i", 0.0383, 0.1419, 0.1756], ["H", "2i", 0.0498, 0.1727, 0.7858], ["H", "2i", 0.1774, 0.2477, 0.0096], ["H", "2i", 0.1601, -0.0029, 0.6381], ["H", "2i", 0.1924, 0.5008, 0.9171], ["H", "2i", 0.1569, 0.4869, 0.6409], ["H", "2i", 0.2202, 0.2986, 0.1417], ["H", "2i", 0.2206, 0.5494, 0.0511], ["H", "2i", 0.268, 0.6331, 0.7468], ["H", "2i", 0.3222, 0.2715, 0.3376], ["H", "2i", 0.3098, 0.5358, 0.1979], ["H", "2i", 0.374, 0.6592, 0.8862], ["H", "2i", 0.4049, 0.8839, 0.113], ["H", "2i", 0.3715, 0.3712, 0.477], ["H", "2i", 0.4069, 0.704, 0.0192], ["H", "2i", 0.4254, -0.0344, 0.9357], ["H", "2i", 0.4736, 0.1849, 0.5974], ["O", "2i", 0.1648, 0.1595, 0.8283], ["O", "2i", 0.433, 0.9009, 0.7712], ["N", "2i", 0.1157, 0.0985, 0.406], ["N", "2i", 0.1623, 0.1719, 0.5182], ["N", "2i", 0.1926, 0.7552, 0.2675]], "relaxed_in": "r²SCAN+rVV10", "before_relaxation": {"source": "a measured one from the Crystallography Open Database", "space_group": "P-1", "cell": {"a": 5.296, "b": 7.819, "c": 18.424, "alpha": 85.04, "beta": 83.54, "gamma": 71.91}, "sites": [["C", "2i", 0.0159, 0.2027, 0.061], ["C", "2i", 0.0317, 0.9784, 0.3492], ["C", "2i", 0.0669, 0.0616, 0.4799], ["C", "2i", 0.1864, 0.1711, 0.126], ["C", "2i", 0.2172, 0.6229, 0.9354], ["C", "2i", 0.2398, 0.8022, 0.3299], ["C", "2i", 0.2462, 0.1992, 0.3874], ["C", "2i", 0.2764, 0.2601, 0.4524], ["C", "2i", 0.3526, 0.436, 0.6552], ["C", "2i", 0.3619, 0.5649, 0.2534], ["C", "2i", 0.3843, 0.5881, 0.0012], ["C", "2i", 0.3903, 0.0289, 0.819], ["C", "2i", 0.4065, 0.5195, 0.7128], ["C", "2i", 0.419, 0.997, 0.122], ["C", "2i", 0.4689, 0.7269, 0.3666], ["H", "2i", 0.0017, 0.9421, 0.6957], ["H", "2i", 0.0549, 0.9002, 0.9401], ["H", "2i", 0.0721, 0.1665, 0.1721], ["H", "2i", 0.093, 0.198, 0.7863], ["H", "2i", 0.1305, 0.207, 0.015], ["H", "2i", 0.1373, 0.0461, 0.6322], ["H", "2i", 0.1466, 0.5204, 0.9329], ["H", "2i", 0.1953, 0.4897, 0.631], ["H", "2i", 0.2572, 0.274, 0.1272], ["H", "2i", 0.2664, 0.5848, 0.0466], ["H", "2i", 0.2881, 0.6312, 0.7284], ["H", "2i", 0.3072, 0.2356, 0.3399], ["H", "2i", 0.3253, 0.5081, 0.214], ["H", "2i", 0.3341, 0.6286, 0.89], ["H", "2i", 0.3467, 0.8936, 0.1262], ["H", "2i", 0.3623, 0.3482, 0.4571], ["H", "2i", 0.4571, 0.6897, 0.0031], ["H", "2i", 0.4795, 0.004, 0.9265], ["H", "2i", 0.4978, 0.214, 0.5942], ["O", "2i", 0.1929, 0.1834, 0.8238], ["O", "2i", 0.414, 0.9195, 0.7732], ["N", "2i", 0.109, 0.0738, 0.4046], ["N", "2i", 0.1637, 0.1748, 0.5104], ["N", "2i", 0.1862, 0.7229, 0.2733]]}}, "measured": ["Measured at 120 K: a = 5.296 Å, b = 7.819 Å, c = 18.424 Å, α = 85.04°, β = 83.54° and γ = 71.91° (New J. Chem., 2015; COD 7054655). The relaxed volume is 7.7% smaller. In the measured cell, the relaxed fractional coordinates put the farthest atom 0.55 Å from its measured place."], "notes_on_the_results": {"notes": ["DFT reaches this structure both by itself and after a learned potential has taken the relaxation's first steps. No distortion of lower symmetry was looked for, except any that an order of spins or orbitals brings, so the crystal may be unstable against one.", "Its volume ends 8% smaller than in the measured structure from which it began. The calculation leaves out thermal and zero-point expansion.", "The strongest bonds, judged by their lengths, form separate C₁₈H₁₆N₆ and C₁₂H₂₂O₄ groups, and the shortest contact between those is H–N at 1.64 Å. Between atoms other than H it is O–N at 2.64 Å.", "No moments survive from a start with parallel spins.", "The band gap is indirect, from the zone-boundary point k = (0, 0.5, 0) to the zone-boundary point k = (0.5, 0, 0). The least direct gap lies at a point near k = (−0.04, 0.24, 0.14). Here k is in the reciprocal axes of the conventional cell."]}, "run_times": {"relaxation_and_ground_state": ["The learned potential PET-MAD, first guess at the structure, which DFT may not use (78 atoms): 67 s on 4 vCPUs (Intel Xeon).", "r²SCAN+rVV10 single point, 2 runs (78 atoms, 18 k-points, spin-polarised): 11 to 30 s each on 16 vCPUs.", "r²SCAN+rVV10 relaxation, 4 runs (78 atoms): from 28 s (18 k-points, 2 steps) to 74 s (18 k-points, 18 steps) on 16 vCPUs (Intel Xeon), summing to 3.6 min.", "r²SCAN+rVV10 single point with band energies, 3 runs (78 atoms, 18 k-points): from 15 s (bands at 15 k-points) to 58 s (bands at 68 k-points) on 16 vCPUs (Intel Xeon), summing to 2.0 min.", "Together these used 1.8 vCPU-hours."]}}